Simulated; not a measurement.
{"formula": "Fe3Co8Ga5", "space_group": "R-3m", "property": "electric field gradients and quadrupole couplings", "method": {"name": "r²SCAN", "program": "dft", "known_error": "In our tests on 74 crystals, none a known magnet or with a U, 83 quadrupole couplings lay typically 10% from the measured ones, but small ones can be far off, and in four salts with nearly degenerate d orbitals Fe's Mössbauer splittings were mostly 1.6 to 3 times too large."}, "notes": ["The gradients are for atoms at rest. Vzz is the tensor's principal value of largest size. A coupling is the size of eQVzz/h, for the isotope's tabulated quadrupole moment Q (Stone, IAEA, INDC(NDS)-0833, 2021). A site's number counts its element's sites in the structure's order.", "The gradients are those of the magnetic state, whose order, uneven filling of the orbitals or slight distortion can give a site a gradient or an asymmetry that the structure's symmetry forbids. Where it makes a site's atoms differ, the largest is given. An NQR line leaves out the hyperfine field of that order, which would split it.", "The remaining notes are on the crystal's structure and ground state.", "r²SCAN puts the magnetic metals Cr, Fe and Co too low in energy beside many of their compounds, so one that has been made can seem unstable, most of all where that element is among its competing phases.", "r²SCAN can give a metal moments that are too large, or that the real one lacks, and can choose the wrong order."], "caution": "Some of these results are doubtful; see the notes after them.", "values": {"sites": {"Fe1": {"Vzz_1e21_V_per_m2": 0.12, "asymmetry": 0.0}, "Fe2": {"Vzz_1e21_V_per_m2": 0.04, "asymmetry": 0.0}, "Co1": {"Vzz_1e21_V_per_m2": -0.09, "asymmetry": 0.0, "isotope": "59Co", "quadrupole_coupling_size_MHz": 0.958, "highest_NQR_line_MHz": 0.205}, "Co2": {"Vzz_1e21_V_per_m2": null}, "Co3": {"Vzz_1e21_V_per_m2": 0.18, "asymmetry": 0.0, "isotope": "59Co", "quadrupole_coupling_size_MHz": 1.81, "highest_NQR_line_MHz": 0.389}, "Co4": {"Vzz_1e21_V_per_m2": 0.67, "asymmetry": 0.0, "isotope": "59Co", "quadrupole_coupling_size_MHz": 6.79, "highest_NQR_line_MHz": 1.45}, "Ga1": {"Vzz_1e21_V_per_m2": 1.21, "asymmetry": 0.0, "Vzz_axis": "along c (towards a neighbouring Co)", "isotope": "69Ga", "quadrupole_coupling_size_MHz": 5.01, "highest_NQR_line_MHz": 2.5}, "Ga2": {"Vzz_1e21_V_per_m2": 0.01}, "Ga3": {"Vzz_1e21_V_per_m2": 0.18, "asymmetry": 0.0, "Vzz_axis": "along c (towards a neighbouring Co)", "isotope": "69Ga", "quadrupole_coupling_size_MHz": 0.738, "highest_NQR_line_MHz": 0.369}}}, "structure": {"cell": {"a": 4.021, "c": 39.486}, "sites": [["Fe", "3a", 0, 0, 0], ["Fe", "6c", 0, 0, 0.2506], ["Co", "6c", 0, 0, 0.0622], ["Co", "6c", 0, 0, 0.1872], ["Co", "6c", 0, 0, 0.3125], ["Co", "6c", 0, 0, 0.4372], ["Ga", "3b", 0, 0, 0.5], ["Ga", "6c", 0, 0, 0.1234], ["Ga", "6c", 0, 0, 0.3748]], "relaxed_in": "r²SCAN", "starting_structure": "a guess, made by putting other elements into another crystal's structure, and relaxing or resizing it with learned potentials"}, "ground_state": {"method": "r²SCAN", "program": "dft", "energy_above_hull_meV_per_atom": 7, "magnetic_order": "antiferromagnetic"}, "notes_on_the_results": {"notes": ["In 10²¹ V/m², Vzz comes out as −0.26 (asymmetry 0.00) at Co2. That isn't given as a value, since it changes much with the k-points.", "At Ga2, a coarser mesh of k-points changes the gradient by 379%.", "At Ga3, a coarser mesh of k-points changes the gradient by 14%.", "By Löwdin's projections, Ga1's p orbital along the axis of Vzz holds 0.82 electrons, and the two across it 0.84 each on average; Ga2's p orbital along the axis of Vzz holds 0.91 electrons, and the two across it 0.90 each on average; Ga3's p orbital along the axis of Vzz holds 0.96 electrons, and the two across it 0.97 each on average. These counts move charge from anions to cations, so they compare only between sites with like neighbours, and to about 0.03 electron. In our tests an imbalance of under 0.2 electron followed the gradient poorly.", "At Fe1, Fe2, Co1, Co3 and Co4, a coarser mesh of k-points may change the gradient by up to a quarter, or by 0.04 × 10²¹ V/m² where it is small.", "At Ga2 the asymmetry comes out as 0.00, with Vzz along c (towards a neighbouring Co), and 69Ga's coupling and highest NQR line as 0.023 and 0.011 MHz. Only Vzz is given as a value, and it shows only that the gradient is near zero, since in a metal so small a one may be mostly the k-mesh's noise."]}, "run_times": {"this_property": ["r²SCAN single point with electric field gradients, 2 runs (32 atoms, spin-polarised): 54 s (169 k-points) and 84 s (361 k-points) on 16 vCPUs (AMD EPYC).", "r²SCAN single point (32 atoms, 361 k-points, spin-polarised): 2.3 min on 16 vCPUs (AMD EPYC).", "Together these used 74 vCPU-minutes."]}}